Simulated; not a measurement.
{"formula": "Cu2InAlTe4", "space_group": "I-42m", "property": "point defect", "of": {"defect": "Cu on In's site"}, "method": {"name": "r²SCAN+rVV10 supercell at one k-point, searched from several starting structures in PBEsol, corrected for its size, and set against HSE06's band edges", "program": "VASP 6.6.1, with our DFT code for the band edges and the permittivity, and pydefect 0.10.1 for the correction"}, "notes": ["Charges from +2 to −4 were calculated, in a supercell of 48 atoms whose images lie 11.4 Å apart. There, at one mean-value k-point, away from Γ, VASP relaxed 21 defect structures with PBEsol, and then, with r²SCAN+rVV10, the best at each charge that the defect held. A relaxation stops, often at its first step in the second functional, once it is predicted to gain under 4 meV more in the first or 8 meV in the second, and that gain is counted. One that runs out of steps may have up to 50 meV left. The size correction (after Kumagai and Oba) uses a static permittivity of 11.5 to 12.0 by axis.", "Where Cu has a partly filled d or f shell, its levels are less sure, since r²SCAN misplaces such a shell.", "Each charge's spin was chosen at a k-point that splits degenerate levels, and in PBEsol unless another came close there, so a higher one may be the true one. Only the nearest neighbours are listed, so longer bonds may be left out.", "The remaining notes are on the crystal's structure and ground state.", "r²SCAN+rVV10 puts Cu's and Ag's filled d levels too high, so such a compound's gap is typically 0.6 to 1.1 eV too narrow, and can close.", "With spin–orbit coupling a gap in r²SCAN+rVV10 is usually too narrow, so it needn't be nearer the real one than the gap without."], "caution": "Some of these results are doubtful; see the notes after them.", "structure": {"cell": {"a": 6.1, "c": 12.197}, "sites": [["Cu", "4d", 0, 0.5, 0.25], ["In", "2a", 0, 0, 0], ["Al", "2b", 0, 0, 0.5], ["Te", "8i", 0.2372, 0.2372, 0.3638]], "relaxed_in": "r²SCAN+rVV10", "starting_structure": "a calculated one from the Alexandria database"}, "values": {"host_band_gap_eV": 1.19, "stable_charges": [0, -2], "further_charges_may_be_stable": true, "transition_levels": [{"charges": "0/-2", "above_valence_band_eV": null, "below_conduction_band_eV": null}], "formation_energy_with_fermi_level_at_valence_band_top_eV": {"0": null, "-1": 1.17, "-2": 1.62}, "formation_energy_with_fermi_level_in_mid_gap_eV": 0.43, "growth_for_these_energies": {"favours_the_defect": "most", "chemical_potentials_from_elements_at_0_K_eV": {"Cu": -0.13, "In": -1.18}, "in_equilibrium_with": ["solid CuInTe₂ from the Materials Project", "solid CuTe from the Materials Project"]}, "opposite_growth": {"chemical_potentials_from_elements_at_0_K_eV": {"Cu": -0.03, "In": -0.45}, "in_equilibrium_with": ["solid CuInTe₂ from the Materials Project", "solid InTe (structure by analogy)"], "adds_to_formation_energy_eV": 0.63}, "unpaired_electrons": {"0": 2, "-2": 0}}, "ground_state": {"method": "r²SCAN+rVV10", "program": "our DFT code", "energy_above_hull_meV_per_atom": 3, "magnetic_order": "none"}, "notes_on_the_results": {"notes": ["Aligned by the mean electrostatic potential, HSE06's valence-band top lies 0.45 eV below r²SCAN+rVV10's, and its conduction-band bottom 0.09 eV above r²SCAN+rVV10's, whose gap is 0.65 eV with the supercell's settings. These values leave out spin–orbit coupling, which narrows the ground state's gap by 0.16 eV. Unless it is said below, a deep level stays put while those edges move, so its depth changes by that edge's shift.", "At a charge of 0 the hole has a wide orbital made of the band's own states, so that hole's energy is counted from the valence-band top, and moves with it from r²SCAN to HSE06. It isn't clear whether one of its orbitals shifts with a band edge from r²SCAN to HSE06, which leaves its acceptor level (between 0.05 and 0.48 eV above the valence-band top) unsettled.", "At a charge of −2, it has 4 Te at 2.60 Å, where In had 4 Te at 2.81 Å. At a charge of 0, with two unpaired electrons and 39% of the atoms' spin on three Cu and four Te, it has 4 Te at 2.59 Å, where In had 4 Te at 2.81 Å.", "These energies put the crystal 3 meV per atom above its competing phases of other formulas, which is within the functional's error, so it is taken as level with them, which narrows the chemical potentials' range or fixes them.", "At a charge of 0 the defect can capture an electron from the conduction-band bottom, which frees 0.69 eV. Its luminescence isn't settled, since its level (0/−1) turns on whether one of its orbitals moves with a band edge, which is in doubt, so these numbers are only for information. The atoms then move, by 1.2 amu^½ Å in mass-weighted distance, and give 0.05 eV to phonons, so the emission peaks at 0.64 eV. Of that relaxation, 0.03 eV is the correction for the cell's size, mostly for the ions' polarisation beyond it. The motion and its forces are only those within the cell. They relax too little within the cell for the phonons' energy to be told from noise, but by a classical estimate the band is 0.12 eV wide at half its height at 300 K. As it came, that energy is 21 meV, for a Huang–Rhys factor of 2.3, which is only for information. The two states' parabolas cross 2.2 eV up, which is the classical barrier to capture without light. Any error in HSE06's gap passes into these energies. This capture is at the level (0/−1), 0.51 eV above the valence-band top and 0.69 eV below the conduction-band bottom. That isn't among the levels above, since the state at a charge of −1 misses being stable by 0.03 eV where it comes nearest. In that state, with one unpaired electron and 41% of the atoms' spin on five Cu and three Te, it has 4 Te at 2.60 Å, where In had 4 Te at 2.81 Å.", "These numbers aren't settled, and are only for information. With the Fermi level at the valence-band top, the formation energy came out at 0.66 eV at a charge of 0. Counted from the valence-band top, the runs put the level (0/−2) at 0.48 eV.", "With the Fermi level less than 0.38 eV below the conduction-band bottom its energy is below zero, so it would form until it had pushed the Fermi level back."], "on_the_method": {"known_error": "This sort of defect wasn't checked systematically, but donors' levels deeper than 0.1 eV were 0.4 eV from measured ones on average, and anion vacancies' 0.6 eV; formation energies were 0.5 eV off for Schottky and Frenkel pairs, nearly all in halides, and a like calculation of neutral oxygen vacancies was 0.8 eV off."}}, "run_times": {"this_property": ["Our DFT code, r²SCAN single point, 2 runs (8 atoms): 9 s (75 k-points) and 13 s (200 k-points) on 4 vCPUs (AMD EPYC).", "Our DFT code, r²SCAN single point with band energies, 3 runs (8 atoms): from 9 s (5×5×5 k-mesh, bands at 7 k-points) to 28 s (5×5×5 k-mesh, bands at 70 k-points) on 4 vCPUs, summing to 46 s.", "Our DFT code, HSE06 single point with band energies (8 atoms, 75 k-points, bands at 2 k-points): 67 s on 16 vCPUs (AMD EPYC).", "Our DFT code, r²SCAN DFPT Γ-point phonons, permittivity and Born charges with their ground state (8 atoms, 200 k-points, further k-points of its own for the field's response): 75 s on 16 vCPUs (AMD EPYC).", "pydefect, finite-size charge corrections, 21 runs: 2 to 3 s each on 4 vCPUs, summing to 51 s.", "Its runs, timed or not, include those on the perfect crystal, and any on an element, but not those behind its hull of competing phases."]}}